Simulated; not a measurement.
{"formula": "MoRu3", "space_group": "P-6m2", "property": "vacancy", "of": {"defect": "Ru vacancy", "site": ["Ru", "1b", 0, 0, 0.5], "charge": 0}, "method": {"name": "r²SCAN supercell, relaxed in a fixed cell", "program": "dft", "known_error": "In 25 pure metals the vacancy's energy was 0.3 eV from the measured one on average and up to 1.1 eV off; no alloy or metallic compound was checked, and of magnetic compounds only two oxides, whose O vacancies were 0.3 and 0.9 eV too high."}, "notes": ["It is in a supercell of 48 atoms that repeats every 9.5 Å.", "In the compound the chemical potential of Ru is at most its element's, and wherever it is lower, the vacancy costs less by as much.", "An element's sites are numbered in the order in which the structure lists them."], "caution": "The crystal's structure or ground state is in some doubt; see the notes after the results.", "structure": {"cell": {"a": 2.729, "c": 8.698}, "sites": [["Mo", "1a", 0, 0, 0], ["Ru", "1b", 0, 0, 0.5], ["Ru", "2h", "1/3", "2/3", 0.2559]], "relaxed_in": "r²SCAN", "starting_structure": "an ordered model of a disordered alloy, made by putting other elements into a structure from the Materials Project or the Crystallography Open Database and relaxing it with the learned potential PET-OMat"}, "values": {"formation_energy_with_its_atom_put_in_its_element_eV": 2.67, "the_same_with_no_atom_moved_eV": 2.81, "element_as": "hcp Ru (space group P6_3/mmc)", "change_of_net_moment_muB": 0.0}, "ground_state": {"method": "r²SCAN", "program": "dft", "energy_above_hull_meV_per_atom": 108, "magnetic_order": "none"}, "notes_on_the_results": {"notes": ["Of the sites that DFT relaxed, the cheapest is Ru1.", "Relaxing moves the nearest atoms: 12 Ru by 0.02 Å inwards on average.", "A learned potential (PET-OMat) gave DFT its first guesses, and found no other low minimum by pushing the atoms around this vacancy. Also relaxed: Ru2, 0.16 eV higher (its largest move is Ru's 0.05 Å). That comparison is only on the relaxation's coarser k-points.", "The remaining notes are on the crystal's structure and ground state.", "The crystal lies 108 meV per atom above another structure of this formula, one from the Materials Project in space group P6_3/mmc."]}, "run_times": {"this_property": ["The learned potential PET-OMat, relaxations of a supercell with a vacancy (47 atoms, 2 defect positions): 33 s on 16 vCPUs (AMD EPYC).", "r²SCAN relaxation in a fixed cell, 3 runs (25 k-points): from 22 s (48 atoms, 4 steps) to 36 s (47 atoms, 6 steps) on 16 vCPUs (AMD EPYC), summing to 87 s.", "r²SCAN single point, 6 runs (47 atoms): from 25 s (25 k-points) to 1.7 min (6×6×6 k-mesh) on 16 vCPUs (AMD EPYC), summing to 5.3 min.", "r²SCAN single point, 3 runs: from 5 s (4 atoms, 300 k-points) to 54 s (47 atoms, 25 k-points) on 4 vCPUs (AMD EPYC), summing to 71 s.", "Together these used 2.0 vCPU-hours.", "Its runs, timed or not, include those on the perfect crystal, but not any shared ones behind its element's energy."]}}